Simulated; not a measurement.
{"formula": "Al6Ge5", "space_group": "R-3c", "property": "a calculation that gave no result", "of": {"calculation": "a search for hops corrected by DFT", "settings": {"ion": "Al", "by": "vacancy", "charge": 0, "directions": 1}}, "method": {"name": "a search for hops corrected by DFT, for the crystal as relaxed in r²SCAN", "program": "UPET 0.3.1, and the DFT code"}, "structure": {"cell": {"a": 11.456, "c": 11.665}, "sites": [["Al", "36f", 0.0763, 0.2388, 0.4091], ["Ge", "12c", 0, 0, 0.1435], ["Ge", "18e", 0.3498, 0, 0.25]], "relaxed_in": "r²SCAN", "starting_structure": "a calculated one from the Materials Project"}, "ground_state": {"method": "r²SCAN", "program": "dft", "energy_above_hull_meV_per_atom": 47, "magnetic_order": "none"}, "notes_on_the_results": {"notes": ["No barrier is given for Al by vacancies in a neutral cell, since DFT didn't settle the saddle in 10 steps from the learned potential's structure. The search ran in the learned potential PET-OMat, in a supercell of 66 atoms that repeats every 11.5 Å, with the crystal's lattice held. The supercell is neutral, but its vacancy may pass charge to the crystal's bands, and a real one may be charged. As the potential relaxes it in this supercell, without DFT, the vacancy is split, with one Al between two empty sites that lie 3.22 Å apart (that Al has 4 Ge at 2.48 to 2.56 Å and 3 Al at 3.03 to 3.49 Å). It is 0.06 eV higher on a single site. In r²SCAN, the plain vacancy is the lowest, and the split vacancy is 0.31 eV higher. Energies are counted from the vacancy's lowest form, and the potential's values, in the same supercell, are in brackets. Those values, all of the potential's other figures below and the lengths of the hops come from structures that the potential relaxed and DFT didn't. The potential's figures are counted from its own lowest form, which it puts 0.06 eV below the one that is lowest in r²SCAN. The vacancy's hops calculated in r²SCAN are one from the plain vacancy to the split vacancy, of 1.90 Å, with its saddle at 0.55 eV (0.23); one from the plain vacancy to the split vacancy, in which 2 atoms move together, by 2.76 and 1.40 Å, at 0.76 eV (0.37). DFT's steps broke off before they had settled the saddle at 0.55 eV, so that energy is only the last step's, and is no result. The potential's own energies, on structures that it relaxed and DFT didn't, give 0.37 eV in this supercell. DFT has no energy for the saddle that limits the path, so none of its figures counts as a value. Within one search, any second potential only recalculates the energies, with no atom moved, and its figures aren't given here.", "The remaining notes are on the crystal's structure and ground state.", "At its size, the gap in r²SCAN is typically 20 to 40% too narrow, by our tests, and can be under half the real one."]}, "run_times": {"this_calculation": ["The learned potential PET-MAD, relaxations and nudged elastic bands for a vacancy's hops, then single points of the smaller cell in PET-OMat (65 atoms, at least 7 paths, minima and saddles relaxed again with 197 atoms): 15 min on 16 vCPUs (Intel Xeon).", "The learned potential PET-OMat, relaxations and nudged elastic bands for a vacancy's hops, then single points of the smaller cell in PET-MAD (65 atoms, at least 8 paths, minima and saddles relaxed again with 197 atoms): 6.2 min on 16 vCPUs (AMD EPYC).", "The learned potential PET-OMat, finite-difference Hessian to precondition DFT's steps, 4 runs (65 atoms): 65 to 68 s each on 4 vCPUs (AMD EPYC), summing to 4.4 min.", "r²SCAN single point, 19 runs (65 atoms, 9 k-points, spin-polarised): 51 s to 3.0 min each on 16 vCPUs, summing to 26 min.", "Together these used 13 vCPU-hours."]}}